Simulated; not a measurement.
{"formula": "Zr2TiAgN", "space_group": "P4/mmm", "property": "optical response and colour of a metal", "method": {"name": "r²SCAN", "program": "dft", "known_error": "In our tests on 21 metals, its reflectance near 633 nm missed the measured one by 4 percentage points in the median, but by 19 to 28 in copper, TiN and AuAl₂, and in an earlier test by 38 in VN."}, "notes": ["The spectrum is that of independent particles, without local fields or spin–orbit coupling. The free electrons' damping isn't calculated, but taken as 0.1 eV. The transitions between bands are smeared by 0.1 eV, and their lifetimes, which would smooth peaks and dips, are left out.", "A reflectance is a flat surface's at normal incidence, and the colour is that of its mirror reflection in daylight. They and ε are means over polarisations. The film is free-standing and has that mean ε, and the sunlight is AM1.5G. The sphere is far smaller than the wavelength, and a value for a range is a mean over photon energy. The dip is the lowest clear local minimum from 390 to 750 nm, and its place is only rough.", "r²SCAN puts the filled d bands of Ag too high, so any transitions from them begin too low, in a true metal by some tenths of an eV. These are the figures of the magnetic order that is given, and can change much with that order. The plasma energy and colour can be far off if the moments are false.", "The lowest plasmon is taken as the first energy at which ε₁ rises through zero with an ε₂ under 2, or under 5 if that zero is sharp. The strongest peak of energy loss can lie far higher. Over 8 eV ε₁ often grazes zero, so the plasmon can be many eV wide, and another zero could have counted. Its energy hasn't been tested against measurement.", "The remaining notes are on the crystal's structure and ground state.", "r²SCAN can give a metal moments that are too large, or that the real one lacks, and can choose the wrong order."], "values": {"unscreened_plasma_energy_of_free_electrons_eV": 3.24, "least_unscreened_plasma_energy_over_polarisations_eV": 2.72, "polarisation_of_plasmon_and_onset": "across c", "lowest_plasmon_eV": 13.23, "interband_onset_eV": null, "reflectance_percent": {"450 nm": 53, "550 nm": 49, "633 nm": 52, "650 nm": 51}, "permittivity_at_633_nm": {"ε1": 2.8, "ε2": 20}, "dip_in_reflectance": {"wavelength_nm": 520, "reflectance_percent": 47}, "interband_ε2": {"0.5 eV": 27, "0.75 eV": 26, "1 eV": 25, "1.25 eV": 27, "1.5 eV": 26, "2 eV": 20, "3 eV": 11, "5 eV": 6.5}, "colour_CIELAB": {"L*": 76, "a*": 4, "b*": -2, "C*": 5}, "sunlight_absorbed_by_an_opaque_piece_percent": 47, "daylight_through_a_10_nm_film_percent": 26, "width_of_hyperbolic_range_eV": 0.0, "absorption_of_a_small_sphere_in_water_um2_per_um3": {"400 to 700 nm": 16, "700 to 1350 nm": 5.1}, "mean_interband_ε2_from_800_to_2500_nm": 27}, "structure": {"cell": {"a": 4.5, "c": 4.102}, "sites": [["Zr", "2e", 0, 0.5, 0.5], ["Ti", "1a", 0, 0, 0], ["Ag", "1c", 0.5, 0.5, 0], ["N", "1b", 0, 0, 0.5]], "relaxed_in": "r²SCAN", "starting_structure": "a calculated one from the Alexandria database"}, "ground_state": {"method": "r²SCAN", "program": "dft", "energy_above_hull_meV_per_atom": 52, "magnetic_order": "antiferromagnetic"}, "notes_on_the_results": {"notes": ["The free electrons' plasma energy is 3.24 eV (3.5 across c and 2.7 along c). The plasmon is given for light polarised across c, where the crystal conducts best. That polarisation's ε₁ first rises through zero at 0.75 eV, but with an ε₂ of 29 that is too damped to count as a plasmon. The lowest zero that is sharp, or has little loss, is the plasmon at 13.23 eV.", "Up to 8 eV, the mean ε₂ of the transitions between bands has a local peak of 8.3 at 6.3 eV. For light polarised across c, the ε₂ of the transitions between bands is already over 1 at 0.3 eV, the lowest energy that is looked at, so no onset is given. A clear window, in which it stays under 1 just above the plasmon, is looked for only where the plasmon lies under 5 eV.", "At 633 nm, depending on the polarisation, the reflectance runs from 50 to 54%, a contrast of 5 points by the unrounded values.", "The absorption of a small sphere of it in water has no strong, clear peak between 0.5 and 5 eV, but rises to 54 μm² per μm³ by 5 eV. The sphere's plasmon needs ε₁ near −3.5 and a small ε₂.", "From 4.14 eV to 4.52 eV, ε₁ is negative for one polarisation and positive for another, and that is the widest of several such stretches. But to count as hyperbolic it has to be larger in size than ε₂ in both, and no such range is 0.05 eV wide. Within that stretch it comes nearest at 4.21 eV, where ε is −0.38 + 7.3i across c and 0.44 + 6.3i along c."]}, "run_times": {"this_property": ["r²SCAN single point with independent-particle optics (10 atoms, 512 k-points, 142 bands, k·p interpolation between the k-points, spin-polarised): 90 s on 16 vCPUs (AMD EPYC)."]}}